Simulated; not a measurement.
{"formula": "FeH2C8O8F12", "space_group": "P-1", "property": "refractive index and optical absorption", "method": {"name": "r²SCAN+U+rVV10 by independent particles, moved to HSE06's gap, without excitons, local fields, phonons or spin–orbit coupling", "program": "dft", "known_error": "We have no test on magnets, and in our tests on 54 other crystals with direct gaps over 1.2 eV, it missed the refractive index measured below the gap by 3% on average."}, "notes": ["In a magnet one shift for all transitions is crude, and those within an ion's own shell, which colour many such crystals, are missing. Local fields would lower the index and the absorption most for light polarised perpendicular to its chains.", "The onsets share the error of HSE06's gap. In our tests on 44 magnetic insulators of 3d metals, HSE06 missed the measured gap, mostly an edge of absorption, by 0.7 eV on average, and was usually too wide.", "Coordinates of k are in the reciprocal axes of the conventional cell.", "The remaining notes are on the crystal's structure and ground state.", "In our tests on five chlorides and bromides, the gap in r²SCAN with a U was up to 1.5 eV too narrow. We have tested no fluoride, whose gap may be several eV too narrow.", "r²SCAN+U+rVV10 can choose the wrong magnetic order, or give one to a crystal that really has none."], "caution": "The crystal's structure or ground state is in some doubt; see the notes after the results.", "values": {"refractive_index_at_long_wavelengths": 1.5, "electronic_permittivity": 2.25, "refractive_index_at_589_nm": 1.52, "refractive_index_at_589_nm_by_polarisation": {"at 12° from b": 1.47, "at 37° from a": 1.52, "at 37° from c": 1.56}, "birefringence_at_long_wavelengths": 0.08, "birefringence_at_589_nm": 0.089, "abbe_number": 37, "onset_of_direct_absorption_at_1_per_μm_eV": 3.93, "onset_above_band_gap_eV": 0.02, "onset_of_direct_absorption_at_10_per_μm_eV": 3.98, "direct_absorption_at_589_nm_per_μm": 0, "efficiency_of_an_ideal_solar_cell_0.5_μm_thick_by_direct_absorption_percent": 0.1}, "structure": {"cell": {"a": 8.094, "b": 9.44, "c": 10.58, "alpha": 113.6, "beta": 97.06, "gamma": 92.34}, "sites": [["Fe", "2i", 0.254, 0.107, 0.4929], ["H", "2i", 0.1693, 0.1153, 0.2196], ["H", "2i", 0.3177, 0.36, 0.7753], ["C", "2i", -0.0013, 0.5358, 0.7186], ["C", "2i", 0.0765, 0.9896, 0.6938], ["C", "2i", 0.1207, 0.4093, 0.6938], ["C", "2i", 0.1777, 0.0448, 0.842], ["C", "2i", 0.3429, 0.7358, 0.1479], ["C", "2i", 0.3721, 0.245, 0.2935], ["C", "2i", 0.4341, 0.8135, 0.3002], ["C", "2i", 0.4984, 0.3458, 0.2588], ["O", "2i", 0.0772, 0.0495, 0.3142], ["O", "2i", 0.1081, 0.3019, 0.5792], ["O", "2i", 0.1486, -0.0066, 0.5994], ["O", "2i", 0.2492, 0.1791, 0.1923], ["O", "2i", 0.2321, 0.4372, 0.8022], ["O", "2i", 0.3594, 0.9071, 0.3863], ["O", "2i", 0.3964, 0.233, 0.4047], ["O", "2i", 0.4216, 0.226, 0.6768], ["F", "2i", 0.0148, 0.3904, 0.1476], ["F", "2i", 0.0562, 0.6399, 0.673], ["F", "2i", 0.1265, 0.9613, 0.9089], ["F", "2i", 0.1524, 0.526, 0.3547], ["F", "2i", 0.1542, 0.1941, 0.9147], ["F", "2i", 0.2017, 0.6517, 0.1405], ["F", "2i", 0.3008, 0.8453, 0.1026], ["F", "2i", 0.3417, 0.0362, 0.8395], ["F", "2i", 0.4025, 0.5577, 0.6256], ["F", "2i", 0.4202, 0.4294, 0.198], ["F", "2i", 0.4385, 0.6432, 0.0624], ["F", "2i", 0.4064, 0.7457, 0.8289]], "relaxed_in": "r²SCAN+U+rVV10 (U = 2.5 eV on Fe)", "starting_structure": "a measured one from the Crystallography Open Database"}, "ground_state": {"method": "r²SCAN+U+rVV10", "program": "dft", "energy_above_hull_meV_per_atom": 166, "magnetic_order": "ferromagnetic", "kind_of_order_is_decided_in_this_method": false}, "notes_on_the_results": {"notes": ["Every transition is moved up by 0.71 eV, which makes the least direct gap 3.93 eV, as in HSE06. The band gap in HSE06 is 3.91 eV, and without phonons nothing is absorbed between the two.", "The transition across r²SCAN+U+rVV10's least direct gap, at a point near k = (0.33, 0.38, 0.08), is weak: its Kane energy 2|p|²/m is 0.02 eV, as a mean over polarisations. No transition at that point up to 3.0 eV higher has a mean Kane energy of 1 eV. But absorption is strong just above that gap, so the transition across the least direct gap doesn't describe the edge.", "Some polarisation reaches 1 per μm at 3.93 eV, and at 4.05 eV all of them do, a spread of 0.12 eV. The first polarisation lies at 18° from b and the last at 40° from a, 88° apart.", "Up to 11 eV, the mean ε₂, smoothed by 0.1 eV, has 5 peaks, of which the lowest in energy and the most prominent are 0.79 at 4.0 eV, 0.58 at 6.2 eV, 2.0 at 7.6 eV and 0.85 at 9.4 eV.", "The remaining notes are on the crystal's structure and ground state.", "The crystal's relaxation moved far from the starting structure.", "Its volume ends 12% smaller than in the measured structure from which it began. The calculation leaves out thermal and zero-point expansion.", "The magnetic order is undecided, since the lowest states are too close to rank with confidence."]}, "run_times": {"this_property": ["HSE06 single point with band energies (62 atoms, 8 k-points, bands at 5 k-points, spin-polarised): 6.1 min on 32 vCPUs (AMD EPYC).", "r²SCAN+U+rVV10 single point with independent-particle optics (62 atoms, 64 k-points, 362 bands, k·p interpolation between the k-points, spin-polarised): 3.7 min on 16 vCPUs (AMD EPYC).", "r²SCAN+U+rVV10 single point with independent-particle optics (62 atoms, 64 k-points, 1 k-point for the optics, 101 empty bands, spin-polarised): 6.4 min on 16 vCPUs (AMD EPYC).", "Together these used 6.0 vCPU-hours."]}}